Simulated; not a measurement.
{"material": "amorphous Ge₄₀Sb₉Te₅₁", "family": "selector and phase-change alloys", "design": {"base": "Te", "second": "Ge", "second_percent": 40, "third": "Sb", "third_percent": 9, "fourth": null, "fourth_percent": 0}, "nominal_atomic_percent": {"Ge": 40.0, "Sb": 9.0, "Te": 51.0}, "method": "One cell of this glass, which learned potentials quenched from the melt and DFT then relaxed. One cell's values scatter about the glass's. The melts were cooled under a load, which was chosen to bring six trial glasses near their measured densities. So fast a quench leaves more disorder than a real glass has, and the composition may really crystallise or unmix. VASP then calculated the cells in r²SCAN+rVV10 at one k-point, without spin. A cell counts as relaxed if no force is over 0.15 eV/Å. A learned potential proposes how the ions follow a strain or a field, and directions in which it slides are pinned. That can leave one cell's modulus a fifth too high. The moduli are Voigt's averages, an upper bound. Neighbours are counted within 0.4 Å of the sum of their covalent radii but not across four-membered rings, and their means are over the atoms. The mean bond length averages each kind of bond's median. The formation energy is from the elements' crystals and molecules, whose runs had their own cutoff and k-meshes, with no correction. The electrons' responses are plain r²SCAN's. The spectrum is of independent electrons on a finer mesh, with the empty bands raised by HSE06's shift. Tauc's line is fitted where α is 100,000 to 400,000 per cm. The index is at 1550 nm, from that spectrum alone. The index leaves out the defects' absorption, below the Tauc gap or under 0.25 eV in r²SCAN. A nearly gapless cell's index can be a fifth from the others'.", "check_against_measurements": {"summary": "Against measurements on chalcogenide films and glasses, this method's mean error, and its root-mean-square error in a change, were: density 3% low and 4% (32 cases, and 1 with no value); Young's modulus 14% low and 20% (32 cases); index 7% high and 11% (18 cases); dielectric constant κ 4% high and 24% (8 cases, and 2 with no value); Tauc gap 22% low and 29% (27 cases). Over amorphous materials of all sorts, they were 1% high and 2% for 50 bond lengths, and 1% high and 13% for 53 coordination numbers. Between like materials the Tauc gap did no better than predicting no change. There were too few cases to judge dielectric constant κ. No formation energy or thermal conductivity was compared.", "properties": {"density": {"bar": "met", "least_change_taken_as_resolved": "10%"}, "Young's modulus": {"bar": "missed, with an error in a change of 20%, against a bar of 13% and 44% for predicting no change", "least_change_taken_as_resolved": "22%"}, "refractive index": {"bar": "missed, with an error in a change of 11%, against a bar of 3.5% and 22% for predicting no change", "least_change_taken_as_resolved": "13%"}, "mean bond length": {"bar": "missed, with an error in a change of 2.7% among films, against a bar of 2% and 22% for predicting no change", "least_change_taken_as_resolved": "4%"}, "mean coordination number": {"bar": "missed, with an error in a change of 13% (15% among films), against a bar of 10% and 69% for predicting no change", "least_change_taken_as_resolved": "17%"}}, "failed": {"Tauc gap, between like materials": "an error in a change of 29%, against a bar of 9% and 24% for predicting no change"}}, "atoms_in_the_cell": {"Ge": 41, "Sb": 10, "Te": 52}, "density_g_per_cm3": 5.553, "youngs_modulus_gpa": 28.122, "mean_coordination": 2.951, "mean_bond_length_angstrom": 2.744, "formation_energy_ev_per_atom": 0.051, "bulk_modulus_gpa": 20.943, "shear_modulus_gpa": 11.018, "failures": [], "structure_from_the_learned_potential": {"cubic_cell_side_angstrom": 14.573, "positions_angstrom": {"Ge": [[14.504, 3.479, 5.839], [12.892, 14.14, 3.886], [3.875, 2.18, 13.904], [12.776, 3.867, 10.93], [9.445, 12.829, 6.098], [0.227, 9.723, 12.388], [5.218, 5.252, 4.715], [6.551, 11.985, 8.26], [4.717, 14.564, 12.936], [2.109, 4.236, 1.939], [12.414, 6.934, 5.669], [10.973, 0.476, 9.815], [7.016, 7.677, 6.915], [3.639, 4.057, 12.248], [11.441, 4.255, 8.809], [9.591, 12.552, 1.947], [1.829, 13.985, 0.18], [9.713, 1.824, 2.423], [12.138, 12.214, 11.633], [9.448, 7.142, 7.476], [9.322, 5.657, 3.313], [4.701, 8.739, 6.56], [13.282, 10.138, 3.232], [2.4, 0.39, 4.557], [12.181, 3.37, 4.814], [13.517, 14.156, 6.306], [4.805, 4.7, 8.998], [5.259, 11.11, 13.195], [13.355, 11.354, 13.598], [4.774, 6.742, 10.38], [2.24, 7.305, 14.565], [13.244, 6.619, 1.491], [5.264, 1.186, 9.395], [14.253, 12.997, 0.65], [6.9, 4.281, 0.939], [5.174, 12.485, 2.147], [3.326, 14.183, 2.256], [1.946, 10.774, 6.745], [6.57, 11.525, 4.136], [12.509, 8.163, 9.457], [9.048, 4.377, 12.347]], "Sb": [[2.416, 7.843, 9.97], [2.475, 3.477, 8.124], [11.161, 1.478, 13.331], [10.622, 8.506, 12.863], [6.34, 1.139, 6.905], [2.824, 9.023, 12.584], [4.062, 10.009, 8.851], [1.921, 7.952, 3.806], [6.824, 8.46, 0.924], [13.926, 13.016, 9.788]], "Te": [[3.897, 6.425, 1.875], [3.823, 2.436, 5.667], [13.367, 7.539, 12.354], [0.413, 8.82, 1.225], [2.694, 1.212, 9.743], [13.31, 1.338, 11.431], [11.519, 7.798, 3.278], [11.686, 4.594, 13.227], [13.53, 1.764, 7.779], [14.011, 5.988, 7.99], [6.619, 4.876, 7.129], [11.261, 11.819, 4.02], [6.279, 13.946, 10.933], [9.497, 2.714, 10.058], [8.448, 10.113, 2.622], [12.388, 0.216, 1.061], [7.041, 7.254, 4.184], [10.009, 13.662, 12.071], [10.737, 1.199, 4.979], [5.271, 6.118, 12.858], [2.729, 12.876, 12.566], [0.514, 12.31, 3.019], [3.701, 10.422, 4.72], [1.126, 5.05, 14.047], [4.655, 1.886, 1.822], [10.307, 4.999, 6.001], [12.164, 12.375, 7.664], [6.0, 3.268, 10.804], [0.312, 1.744, 3.686], [7.554, 9.47, 13.035], [8.438, 14.096, 8.31], [7.969, 13.843, 3.935], [7.968, 10.511, 6.491], [10.695, 10.252, 10.606], [11.413, 10.285, 0.352], [1.308, 1.774, 13.963], [6.465, 13.33, 14.526], [10.205, 6.481, 9.932], [11.221, 8.98, 6.97], [8.803, 6.261, 0.559], [0.591, 4.932, 10.372], [11.596, 3.878, 2.301], [6.493, 8.58, 9.714], [8.136, 2.391, 13.993], [5.034, 13.271, 6.38], [4.158, 10.349, 0.995], [3.165, 6.586, 6.179], [1.498, 13.479, 6.692], [7.703, 3.381, 3.417], [0.22, 5.614, 3.51], [0.22, 10.323, 9.779], [14.493, 9.318, 5.59]]}}, "structure_relaxed_by_dft": {"cubic_cell_side_angstrom": 14.796, "positions_angstrom": {"Ge": [[14.662, 3.573, 5.868], [13.089, 14.374, 3.938], [3.956, 2.278, 14.1], [12.928, 3.918, 11.023], [9.534, 13.025, 6.204], [0.282, 9.848, 12.634], [5.39, 5.238, 4.857], [6.636, 12.054, 8.434], [4.797, 0.045, 13.231], [2.056, 4.335, 1.899], [12.522, 7.068, 5.644], [11.109, 0.485, 9.964], [7.116, 7.811, 6.935], [3.692, 4.127, 12.37], [11.499, 4.26, 8.902], [9.688, 12.693, 2.046], [1.754, 14.359, 0.322], [9.872, 1.854, 2.504], [12.366, 12.354, 11.854], [9.604, 7.295, 7.597], [9.442, 5.81, 3.271], [4.693, 8.696, 6.686], [13.401, 10.324, 3.194], [2.367, 0.409, 4.504], [12.304, 3.467, 4.861], [13.863, 14.287, 6.348], [4.789, 4.699, 9.065], [5.399, 11.424, 13.451], [13.64, 11.549, 13.821], [4.799, 6.77, 10.512], [2.212, 7.429, 0.008], [13.463, 6.791, 1.472], [5.338, 1.15, 9.606], [14.386, 13.302, 0.659], [7.036, 4.313, 1.01], [5.263, 12.753, 2.23], [3.407, 14.489, 2.263], [2.052, 10.851, 6.641], [6.639, 11.852, 4.329], [12.695, 8.178, 9.481], [9.181, 4.503, 12.651]], "Sb": [[2.431, 7.936, 10.204], [2.445, 3.297, 8.19], [11.32, 1.553, 13.502], [10.875, 8.669, 13.117], [6.463, 0.986, 7.1], [2.911, 9.119, 12.818], [4.105, 10.062, 8.974], [1.885, 7.992, 3.84], [6.937, 8.735, 0.923], [14.193, 13.171, 10.06]], "Te": [[3.896, 6.54, 1.838], [3.9, 2.258, 5.757], [13.554, 7.686, 12.632], [0.477, 8.993, 1.298], [2.757, 1.107, 9.908], [13.426, 1.357, 11.526], [11.643, 7.969, 3.233], [11.883, 4.672, 13.373], [14.013, 1.701, 7.783], [14.209, 6.087, 8.013], [6.724, 4.961, 7.285], [11.45, 12.055, 4.099], [6.399, 14.225, 11.259], [9.659, 2.752, 10.357], [8.535, 10.269, 2.755], [12.461, 0.287, 1.054], [7.036, 7.333, 4.239], [10.262, 13.899, 12.276], [10.956, 1.233, 5.049], [5.35, 6.173, 13.001], [2.814, 13.114, 13.067], [0.469, 12.496, 2.991], [3.883, 10.316, 4.706], [1.06, 5.185, 14.278], [4.694, 2.007, 1.829], [10.419, 5.236, 6.035], [12.522, 12.637, 7.876], [6.052, 3.328, 10.925], [0.319, 1.811, 3.691], [7.734, 9.808, 13.309], [8.511, 14.196, 8.555], [8.151, 14.115, 4.025], [8.13, 10.653, 6.646], [10.95, 10.383, 10.818], [11.666, 10.502, 0.342], [1.366, 1.877, 14.115], [6.562, 13.622, 0.045], [10.397, 6.556, 10.043], [11.42, 9.11, 7.095], [8.859, 6.331, 0.505], [0.547, 4.97, 10.367], [11.717, 3.969, 2.337], [6.488, 8.641, 9.859], [8.312, 2.458, 14.272], [5.163, 13.378, 6.499], [4.298, 10.565, 1.023], [3.2, 6.545, 6.219], [1.645, 13.614, 6.603], [7.841, 3.463, 3.495], [0.138, 5.695, 3.531], [0.301, 10.496, 10.024], [14.701, 9.539, 5.555]]}}, "run_times": ["melt and quench on a learned NEP in LAMMPS, and an anneal on PET-MAD-S 1.6, 6 runs (97 to 103 atoms): 737 to 2,039 s each on 4 vCPUs (AMD EPYC, Intel Xeon).", "r²SCAN+rVV10 relaxation in VASP, 5 runs (97 to 103 atoms): 623 to 1,042 s each on 16 vCPUs (AMD EPYC).", "r²SCAN response to a field in VASP, 3 runs (97 to 103 atoms): 2,042 to 6,741 s each on 16 vCPUs (AMD EPYC, Intel Xeon).", "r²SCAN+rVV10 force constants in VASP, 3 runs (97 to 103 atoms): 425 to 990 s each on 16 vCPUs (AMD EPYC, Intel Xeon).", "r²SCAN+rVV10 elastic constants in VASP, 5 runs (97 to 103 atoms): 747 to 1,924 s each on 16 vCPUs (AMD EPYC, Intel Xeon).", "HSE06 levels in VASP, 3 runs (97 to 103 atoms): 165 to 223 s each on 16 vCPUs (AMD EPYC).", "r²SCAN optical spectrum in VASP, 3 runs (97 to 103 atoms): 357 to 1,024 s each on 16 vCPUs (AMD EPYC, Intel Xeon)."]}